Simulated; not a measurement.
{"formula": "Ca5FeO6", "space_group": "C2/m", "property": "electric field gradients and quadrupole couplings", "method": {"name": "r²SCAN+U (U = 2.5 eV on Fe)", "program": "dft", "known_error": "In our tests on 74 crystals, none a known magnet or with a U, 83 quadrupole couplings lay typically 10% from the measured ones, but small ones can be far off, and in four salts with nearly degenerate d orbitals Fe's Mössbauer splittings were mostly 1.6 to 3 times too large."}, "notes": ["The gradients are for atoms at rest. Vzz is the tensor's principal value of largest size. A coupling is the size of eQVzz/h, for the isotope's tabulated quadrupole moment Q (Stone, IAEA, INDC(NDS)-0833, 2021). A site's number counts its element's sites in the structure's order.", "The gradients are those of the magnetic state, whose order, uneven filling of the orbitals or slight distortion can give a site a gradient or an asymmetry that the structure's symmetry forbids. Where it makes a site's atoms differ, the largest is given. An NQR line leaves out the hyperfine field of that order, which would split it.", "The remaining notes are on the crystal's structure and ground state.", "In our tests on oxides, the gap in r²SCAN with a U missed measured ones by 0.5 eV on average, and was about as often too wide as too narrow.", "r²SCAN+U can choose the wrong magnetic order, or give one to a crystal that really has none."], "caution": "The crystal's structure or ground state is in some doubt; see the notes after the results.", "structure": {"cell": {"a": 5.752, "b": 10.073, "c": 5.743, "beta": 108.51}, "sites": [["Ca", "2a", 0, 0, 0], ["Ca", "4g", 0, 0.335, 0], ["Ca", "4h", 0, 0.1695, 0.5], ["Fe", "2d", 0, 0.5, 0.5], ["O", "4i", 0.2674, 0, 0.7313], ["O", "8j", 0.2484, 0.1646, 0.2476]], "relaxed_in": "r²SCAN+U (U = 2.5 eV on Fe)", "starting_structure": "a calculated one from the Alexandria database"}, "values": {"sites": {"Ca1": {"Vzz_1e21_V_per_m2": 3.91, "asymmetry": 0.13, "isotope": "43Ca", "quadrupole_coupling_size_MHz": 3.86, "highest_NQR_line_MHz": 0.826}, "Ca2": {"Vzz_1e21_V_per_m2": -1.77, "asymmetry": 0.17, "isotope": "43Ca", "quadrupole_coupling_size_MHz": 1.74, "highest_NQR_line_MHz": 0.373}, "Ca3": {"Vzz_1e21_V_per_m2": -1.44, "asymmetry": 0.37, "isotope": "43Ca", "quadrupole_coupling_size_MHz": 1.42, "highest_NQR_line_MHz": 0.301}, "Fe": {"Vzz_1e21_V_per_m2": 15.0, "asymmetry": 0.05}, "O1": {"Vzz_1e21_V_per_m2": 3.49, "asymmetry": 0.05, "Vzz_axis": "towards a neighbouring Fe", "isotope": "17O", "quadrupole_coupling_size_MHz": 2.16, "highest_NQR_line_MHz": 0.647}, "O2": {"Vzz_1e21_V_per_m2": 2.85, "asymmetry": 0.13, "Vzz_axis": "along its bonds to Ca and Fe", "isotope": "17O", "quadrupole_coupling_size_MHz": 1.76, "highest_NQR_line_MHz": 0.527}}}, "ground_state": {"method": "r²SCAN+U", "program": "dft", "energy_above_hull_meV_per_atom": 34, "magnetic_order": "antiferromagnetic", "kind_of_order_is_decided_in_this_method": false}, "notes_on_the_results": {"notes": ["By Löwdin's projections, O1's p orbital along the axis of Vzz holds 1.67 electrons, and the two across it 1.72 each on average; O2's p orbital along the axis of Vzz holds 1.68 electrons, and the two across it 1.71 each on average. These counts move charge from anions to cations, so they compare only between sites with like neighbours, and to about 0.03 electron. In our tests an imbalance of under 0.2 electron followed the gradient poorly.", "The remaining notes are on the crystal's structure and ground state.", "The lowest calculated mixture of competing phases rests on the fitted energy of Fe, with which that metal's compounds are usually off by 0.1 eV for each of its atoms, and seldom by over 0.3. Alloys and other metal-rich compounds of Fe are left out in r²SCAN+U, and one of them might lower the mixture.", "The magnetic order is undecided, since the lowest states are too close to rank with confidence.", "The gap depends on the order: in r²SCAN+U and on the same k-points, another state, with a net moment of 4.0 μB per formula unit, has a gap that is 0.25 eV narrower.", "The electrons with a U may settle in several states, and this is the lowest that a search found in this cell."]}, "run_times": {"this_property": ["r²SCAN+U single point with electric field gradients (24 atoms, 147 k-points, spin-polarised): 34 s on 16 vCPUs (AMD EPYC).", "r²SCAN+U single point (24 atoms, 147 k-points, spin-polarised): 41 s on 16 vCPUs (AMD EPYC).", "Together these used 20 vCPU-minutes."]}}